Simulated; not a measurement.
{"formula": "CrP3O9", "space_group": "P-6c2", "property": "Bader charges", "method": {"name": "r²SCAN+U (U = 1 eV on Cr), with Bader's analysis of the density", "program": "our DFT code", "known_error": "In our tests on over 100 crystals, our DFT code's and VASP's mean charges of an element differed by 0.01 e in the median, and by about 0.3 e at most, in perchlorates, where our DFT code's match a calculation with all the electrons."}, "notes": ["Sites are numbered by element in the order of the structure's list, and are given only where an element's atoms differ by 0.05 e or more.", "A Bader charge is not an oxidation state: in a salt it's usually smaller, and in an alloy it also counts how the atoms share the space.", "Our own script averages the atoms' charges, and gives any maximum of the density on a bond between two like atoms of a non-metal or metalloid to those atoms.", "The remaining notes are on the crystal's structure and ground state.", "In our tests on oxides, the gap in r²SCAN with a U missed measured ones by 0.5 eV on average, and was about as often too wide as too narrow.", "r²SCAN+U can choose the wrong magnetic order, or give one to a crystal that really has none."], "values": {"mean_charges_e": {"Cr": 2.05, "P": 3.9, "O": -1.53}, "charges_of_unlike_sites_e": {"O1": -1.6, "O2": -1.49}, "mean_basin_volumes_Å3": {"Cr": 7.6, "P": 2.8, "O": 16.0}}, "structure": {"cell": {"a": 6.527, "c": 9.551}, "sites": [["Cr", "2a", 0, 0, 0], ["P", "6k", 0.1097, 0.3793, 0.25], ["O", "6k", 0.0902, 0.6118, 0.25], ["O", "12l", 0.0046, 0.2512, 0.1168]], "relaxed_in": "r²SCAN+U (U = 1 eV on Cr)", "starting_structure": "a calculated one from the Materials Project"}, "ground_state": {"method": "r²SCAN+U", "program": "our DFT code", "energy_above_hull_meV_per_atom": 19, "magnetic_order": "antiferromagnetic"}, "notes_on_the_results": {"notes": ["The basins leave out 9% of the cell, where the density is under 0.001 electrons per bohr³.", "The remaining notes are on the crystal's structure and ground state.", "The crystal lies 19 meV per atom above another structure of this formula, a measured one (COD 2106239) in space group P2_1/c."]}, "run_times": {"this_property": ["Our DFT code, r²SCAN+U single point with Bader charges (52 atoms, 72 k-points, spin-polarised): 1.8 min on 16 vCPUs (AMD EPYC)."]}}